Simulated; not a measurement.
{"formula": "Cs3CeY2Se6", "space_group": "C2/m", "property": "Bader charges", "method": {"name": "r²SCAN+rVV10, with Bader's analysis of the density", "program": "our DFT code", "known_error": "In our tests on over 100 crystals, our DFT code's and VASP's mean charges of an element differed by 0.01 e in the median, and by about 0.3 e at most, in perchlorates, where our DFT code's match a calculation with all the electrons."}, "notes": ["A Bader charge is not an oxidation state: in a salt it's usually smaller, and in an alloy it also counts how the atoms share the space.", "Our own script averages the atoms' charges, and gives any maximum of the density on a bond between two like atoms of a non-metal or metalloid to those atoms.", "The remaining notes are on the crystal's structure and ground state.", "r²SCAN leaves the 4f electron of trivalent Ce at the Fermi level, which can make an insulator a metal. A partly filled 4f shell has several states in r²SCAN, and a calculation can end in one that is up to 0.1 eV per atom above the lowest.", "Beside the open 4f shell of trivalent Ce, Eu or Yb, the gap in r²SCAN+rVV10 usually opens at the 4f levels, and was 4 to 8 times too narrow in our tests on five oxides.", "r²SCAN+rVV10 can choose the wrong magnetic order, or give one to a crystal that really has none."], "caution": "The crystal's structure or ground state is in some doubt; see the notes after the results.", "structure": {"cell": {"a": 7.412, "b": 12.838, "c": 8.675, "beta": 106.56}, "sites": [["Cs", "2a", 0, 0, 0], ["Cs", "4g", 0, 0.3354, 0], ["Ce", "2d", 0, 0.5, 0.5], ["Y", "4h", 0, 0.1669, 0.5], ["Se", "4i", 0.2199, 0, 0.6876], ["Se", "8j", 0.2343, 0.3287, 0.6887]], "relaxed_in": "r²SCAN+rVV10", "starting_structure": "a calculated one from the Alexandria database"}, "values": {"mean_charges_e": {"Cs": 0.77, "Ce": 1.82, "Y": 1.98, "Se": -1.35}, "mean_basin_volumes_Å3": {"Cs": 37.4, "Ce": 21.4, "Y": 15.6, "Se": 38.5}}, "ground_state": {"method": "r²SCAN+rVV10", "program": "our DFT code", "energy_above_hull_meV_per_atom": 3, "magnetic_order": "ferromagnetic", "kind_of_order_is_decided_in_this_method": false}, "notes_on_the_results": {"notes": ["The remaining notes are on the crystal's structure and ground state.", "The magnetic order is undecided, since the lowest states are too close to rank with confidence. The spins lie 7.4 Å or more apart and hardly couple, so they would be paramagnetic at all but the lowest temperatures."]}, "run_times": {"this_property": ["Our DFT code, r²SCAN+rVV10 single point with Bader charges (12 atoms, 100 k-points, spin-polarised): 1.8 min on 16 vCPUs (Intel Xeon)."]}}